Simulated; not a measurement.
{"formula": "BaF2", "space_group": "Fm-3m", "property": "electronic permittivity and Born charges", "method": {"name": "HSE06 perturbation theory, with the ions held, on the structure from r²SCAN", "program": "dft", "known_error": "In our tests of HSE06 on 19 crystals without moments, the electronic permittivity was typically 2% from the measured one, and at worst 35% too low."}, "notes": ["The indices and the reflectance, at normal incidence, hold well below the gap and above the vibrations, and the polarisability is by Clausius and Mossotti's relation.", "The structure's stability wasn't tested in HSE06.", "The remaining notes are on the crystal's structure and ground state.", "The gap of a halide in r²SCAN is typically 25 to 35% too narrow, by our tests."], "values": {"electronic_permittivity": 2.2, "refractive_index": 1.48, "principal_refractive_indices": [1.484, 1.484, 1.484], "birefringence": 0.0, "reflectance_below_the_gap": 0.038, "electronic_polarisability_Å3_per_formula_unit": 4.06, "electronic_permittivity_tensor": [[2.2, 0, 0], [0, 2.2, 0], [0, 0, 2.2]], "born_charges_e": [{"site": "Ba", "mean": 2.57}, {"site": "F", "mean": -1.29}]}, "measured": ["The measured electronic permittivity is 2.12, at 22 °C, by fitting infrared reflectivity spectra (Passerat de Silans et al., arXiv:0905.4710, 2009).", "The measured refractive index is 1.465, for light of 2,000 nm, at 300 K, by refraction through a prism (Leviton et al., arXiv:0805.0090, 2008).", "An index that is measured with visible or near-infrared light lies above its long-wavelength limit, and the more so the nearer the light is to the gap.", "Measured: electronic permittivity 2.1.", "Measured: electronic permittivity 2.09.", "Measured: electronic permittivity 2.16.", "Measured: refractive index 1.5 (emission peak 310 nm).", "Measured: refractive index 1.474 (CaF2 structure, at 589 nm).", "Measured: refractive index 1.48."], "structure": {"cell": {"a": 6.195}, "sites": [["Ba", "4a", 0, 0, 0], ["F", "8c", 0.25, 0.25, 0.25]], "relaxed_in": "r²SCAN", "starting_structure": "a measured one from the Crystallography Open Database"}, "ground_state": {"method": "r²SCAN", "program": "dft", "energy_above_hull_meV_per_atom": 0, "magnetic_order": "none"}, "run_times": {"this_property": ["HSE06 single point (3 atoms, 4×4×4 k-mesh): 13 s on 16 vCPUs (Intel Xeon).", "HSE06 DFPT permittivity and Born charges with their ground state (3 atoms, 4×4×4 k-mesh): 13 s on 16 vCPUs (Intel Xeon).", "Together these used 6.9 vCPU-minutes."]}}